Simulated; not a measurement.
{"series": "dissociative adsorption, as the reaction changes (crystal: GaAs; face: (001)-c(4×4)β; cover of the other sites: none; at the two atoms of one dimer (bare As and bare As))", "what_changes": "the reaction", "about": "These values are gathered from the members' own records, and the series may have further members that aren't given here. A pair of members is compared in the methods that have both. The methods disagree on it if two put it in opposite orders, each by more than any stated margin, and it's otherwise too close to tell if one is within that margin. Signs are counted likewise. A percentage is null where the mean size is within the margin. Agreement between methods doesn't show that they're right.", "quantities": [{"quantity": "the barrier from the lowest earlier minimum on the surface to the saddle, in eV", "methods_and_checks": ["Plane-wave PAW DFT on slabs in the DFT code, with no zero-point terms. A learned potential proposed the structures, r²SCAN+rVV10 converged them, and any other method is a single point on those. This sort of step missed our check against measurements. Against 3 measured activation energies of hydrides' and HCl's sticking on Si(001) and Ge(001), with zero-point terms added and the lowest of our mechanisms for each, r²SCAN+rVV10 was off by 0.33 eV on average (98% of their mean size), and too low in each. On the same structures the error was 0.26 eV (77%) in HSE06-D3(BJ), 0.21 eV (62%) in rev-vdW-DF2, 0.19 eV (57%) in RPBE. An apparent activation energy of sticking is only a rough measure of the saddle's energy from the gas. RPBE has no dispersion term, so can put a state that dispersion binds, as it does a large adsorbed molecule, far too high. The methods' agreement is therefore also counted without it."], "members": [{"member": "Al(CH₃)₃(g) → Al(CH₃)₂* + CH₃*", "r²SCAN+rVV10": 1.4, "HSE06-D3(BJ)": 1.41, "rev-vdW-DF2": 1.45, "RPBE": 1.63}, {"member": "As(CH₃)₃(g) → As(CH₃)₂* + CH₃*", "note": "Only a part of the step has a saddle."}, {"member": "AsH₂C(CH₃)₃(g) → AsHC(CH₃)₃* + H*", "note": "Its own record lists a doubt. ", "r²SCAN+rVV10": 1.68, "HSE06-D3(BJ)": 1.77, "rev-vdW-DF2": 1.58, "RPBE": 1.74}, {"member": "AsH₂C(CH₃)₃(g) → AsH₂* + C(CH₃)₃*", "note": "No path was found."}, {"member": "AsH₃(g) → AsH₂* + H*", "note": "Its own record lists a doubt. ", "r²SCAN+rVV10": 1.67, "HSE06-D3(BJ)": 1.76, "rev-vdW-DF2": 1.54, "RPBE": 1.58}, {"member": "Bi(CH₃)₃(g) → Bi(CH₃)₂* + CH₃*", "r²SCAN+rVV10": 2.07, "HSE06-D3(BJ)": 2.28, "rev-vdW-DF2": 1.95, "RPBE": 1.98}, {"member": "CBr₄(g) → CBr₃* + Br*", "note": "No path was found."}, {"member": "CCl₄(g) → CCl₃* + Cl*", "note": "Its own record lists a doubt. Its saddle is very loose, or another motion's.", "r²SCAN+rVV10": 1.14, "HSE06-D3(BJ)": 1.48, "rev-vdW-DF2": 1.07, "RPBE": 1.25}, {"member": "Ga(CH₃)₃(g) → Ga(CH₃)₂* + CH₃*", "r²SCAN+rVV10": 1.33, "HSE06-D3(BJ)": 1.36, "rev-vdW-DF2": 1.36, "RPBE": 1.59}, {"member": "Ga(C₂H₅)₃(g) → Ga(C₂H₅)₂* + C₂H₅*", "r²SCAN+rVV10": 1.32, "HSE06-D3(BJ)": 1.37, "rev-vdW-DF2": 1.36, "RPBE": 1.64}, {"member": "GeH₄(g) → GeH₃* + H*", "note": "Its own record lists a doubt. ", "r²SCAN+rVV10": 1.65, "HSE06-D3(BJ)": 1.68, "rev-vdW-DF2": 1.59, "RPBE": 1.61}, {"member": "HCl(g) → Cl* + H*", "note": "Its own record lists a doubt. ", "r²SCAN+rVV10": 0.89, "HSE06-D3(BJ)": 0.96, "rev-vdW-DF2": 0.8, "RPBE": 1.01}, {"member": "H₂(g) → H* + H*", "note": "Its own record lists a doubt. ", "r²SCAN+rVV10": 2.12, "HSE06-D3(BJ)": 2.18, "rev-vdW-DF2": 2.09, "RPBE": 2.22}, {"member": "H₂O(g) → OH* + H*", "note": "Its own record lists a doubt. ", "r²SCAN+rVV10": 2.1, "HSE06-D3(BJ)": 2.29, "rev-vdW-DF2": 1.94, "RPBE": 2.14}, {"member": "H₂S(g) → SH* + H*", "note": "Its own record lists a doubt. ", "r²SCAN+rVV10": 1.39, "HSE06-D3(BJ)": 1.5, "rev-vdW-DF2": 1.27, "RPBE": 1.4}, {"member": "H₂Se(g) → SeH* + H*", "note": "Its own record lists a doubt. ", "r²SCAN+rVV10": 1.06, "HSE06-D3(BJ)": 1.12, "rev-vdW-DF2": 0.95, "RPBE": 1.1}, {"member": "In(CH₃)₃(g) → In(CH₃)₂* + CH₃*", "note": "Its value was withheld."}, {"member": "NH₂N(CH₃)₂(g) → NH₂* + N(CH₃)₂*", "note": "No path was found."}, {"member": "NH₃(g) → NH₂* + H*", "note": "Its own record lists a doubt. ", "r²SCAN+rVV10": 2.35, "HSE06-D3(BJ)": 2.44, "rev-vdW-DF2": 2.23, "RPBE": 2.41}, {"member": "PH₂C(CH₃)₃(g) → PHC(CH₃)₃* + H*", "note": "Its own record lists a doubt. ", "r²SCAN+rVV10": 1.94, "HSE06-D3(BJ)": 2.06, "rev-vdW-DF2": 1.85, "RPBE": 1.83}, {"member": "PH₃(g) → PH₂* + H*", "note": "Its own record lists a doubt. ", "r²SCAN+rVV10": 1.93, "HSE06-D3(BJ)": 2.02, "rev-vdW-DF2": 1.84, "RPBE": 1.93}, {"member": "Sb(CH₃)₃(g) → Sb(CH₃)₂* + CH₃*", "note": "Its own record lists a doubt.", "r²SCAN+rVV10": 2.42, "HSE06-D3(BJ)": 2.64, "rev-vdW-DF2": 2.26, "RPBE": 2.3}, {"member": "SbH₃(g) → SbH₂* + H*", "note": "Its own record lists a doubt. ", "r²SCAN+rVV10": 1.37, "HSE06-D3(BJ)": 1.45, "rev-vdW-DF2": 1.25, "RPBE": 1.25}, {"member": "SiH₄(g) → SiH₃* + H*", "note": "Its own record lists a doubt. ", "r²SCAN+rVV10": 1.63, "HSE06-D3(BJ)": 1.64, "rev-vdW-DF2": 1.61, "RPBE": 1.6}, {"member": "Si₂H₆(g) → SiH₃* + SiH₃*", "note": "Its own record lists a doubt. ", "r²SCAN+rVV10": 1.79, "HSE06-D3(BJ)": 1.83, "rev-vdW-DF2": 1.71, "RPBE": 1.69}, {"member": "Te(C₂H₅)₂(g) → TeC₂H₅* + C₂H₅*", "note": "Its own record lists a doubt. ", "r²SCAN+rVV10": 1.85, "HSE06-D3(BJ)": 2.02, "rev-vdW-DF2": 1.88, "RPBE": 1.85}, {"member": "Zn(CH₃)₂(g) → ZnCH₃* + CH₃*", "note": "Its own record lists a doubt. In its lowest product a fragment is also bonded to a further atom of the surface, and other members may have missed such a form.", "r²SCAN+rVV10": 1.22, "HSE06-D3(BJ)": 1.27, "rev-vdW-DF2": 1.23, "RPBE": 1.13}, {"member": "Zn(C₂H₅)₂(g) → ZnC₂H₅* + C₂H₅*", "note": "Only a part of the step has a saddle."}], "agreement": {"margin": 0.03, "all methods but RPBE": {"on_each_member's_sign": {"agree": 22, "disagree": 0}, "on_each_pair's_order": {"agree": 203, "disagree": 15, "too_close_to_tell": 13}}, "all methods": {"on_each_member's_sign": {"agree": 22, "disagree": 0}, "on_each_pair's_order": {"agree": 191, "disagree": 21, "too_close_to_tell": 19}}, "HSE06-D3(BJ) against r²SCAN+rVV10": {"on_each_member's_sign": {"agree": 22, "disagree": 0}, "on_each_pair's_order": {"agree": 212, "disagree": 5, "too_close_to_tell": 14}, "mean_difference": 0.1, "mean_absolute_difference_as_percent_of_the_mean_size": 6.1, "mean_absolute_difference_in_changes_between_members_as_percent_of_their_mean_size": 17.5}, "rev-vdW-DF2 against r²SCAN+rVV10": {"on_each_member's_sign": {"agree": 22, "disagree": 0}, "on_each_pair's_order": {"agree": 210, "disagree": 6, "too_close_to_tell": 15}, "mean_difference": -0.0686, "mean_absolute_difference_as_percent_of_the_mean_size": 5.0, "mean_absolute_difference_in_changes_between_members_as_percent_of_their_mean_size": 15.3}, "RPBE against r²SCAN+rVV10": {"on_each_member's_sign": {"agree": 22, "disagree": 0}, "on_each_pair's_order": {"agree": 199, "disagree": 10, "too_close_to_tell": 22}, "mean_difference": 0.0255, "mean_absolute_difference_as_percent_of_the_mean_size": 5.9, "mean_absolute_difference_in_changes_between_members_as_percent_of_their_mean_size": 28.9}}}, {"quantity": "the largest rise on the whole way from the reactants to the products, any desorption included, in eV", "methods_and_checks": ["Plane-wave PAW DFT on slabs in the DFT code, with no zero-point terms. A learned potential proposed the structures, r²SCAN+rVV10 converged them, and any other method is a single point on those. This sort of step missed our check against measurements. Against 3 measured activation energies of hydrides' and HCl's sticking on Si(001) and Ge(001), with zero-point terms added and the lowest of our mechanisms for each, r²SCAN+rVV10 was off by 0.33 eV on average (98% of their mean size), and too low in each. On the same structures the error was 0.26 eV (77%) in HSE06-D3(BJ), 0.21 eV (62%) in rev-vdW-DF2, 0.19 eV (57%) in RPBE. An apparent activation energy of sticking is only a rough measure of the saddle's energy from the gas. RPBE has no dispersion term, so can put a state that dispersion binds, as it does a large adsorbed molecule, far too high. The methods' agreement is therefore also counted without it."], "members": [{"member": "Al(CH₃)₃(g) → Al(CH₃)₂* + CH₃*", "r²SCAN+rVV10": 1.4, "HSE06-D3(BJ)": 1.41, "rev-vdW-DF2": 1.45, "RPBE": 1.75}, {"member": "As(CH₃)₃(g) → As(CH₃)₂* + CH₃*", "note": "Only a part of the step has a saddle."}, {"member": "AsH₂C(CH₃)₃(g) → AsHC(CH₃)₃* + H*", "note": "Its own record lists a doubt. ", "r²SCAN+rVV10": 1.68, "HSE06-D3(BJ)": 1.77, "rev-vdW-DF2": 1.58, "RPBE": 1.99}, {"member": "AsH₂C(CH₃)₃(g) → AsH₂* + C(CH₃)₃*", "note": "No path was found."}, {"member": "AsH₃(g) → AsH₂* + H*", "note": "Its own record lists a doubt. ", "r²SCAN+rVV10": 1.67, "HSE06-D3(BJ)": 1.76, "rev-vdW-DF2": 1.54, "RPBE": 1.73}, {"member": "Bi(CH₃)₃(g) → Bi(CH₃)₂* + CH₃*", "r²SCAN+rVV10": 2.07, "HSE06-D3(BJ)": 2.28, "rev-vdW-DF2": 1.95, "RPBE": 2.28}, {"member": "CBr₄(g) → CBr₃* + Br*", "note": "No path was found."}, {"member": "CCl₄(g) → CCl₃* + Cl*", "note": "Its own record lists a doubt. Its saddle is very loose, or another motion's.", "r²SCAN+rVV10": 1.14, "HSE06-D3(BJ)": 1.48, "rev-vdW-DF2": 1.07, "RPBE": 1.48}, {"member": "Ga(CH₃)₃(g) → Ga(CH₃)₂* + CH₃*", "r²SCAN+rVV10": 1.33, "HSE06-D3(BJ)": 1.36, "rev-vdW-DF2": 1.36, "RPBE": 1.8}, {"member": "Ga(C₂H₅)₃(g) → Ga(C₂H₅)₂* + C₂H₅*", "r²SCAN+rVV10": 1.32, "HSE06-D3(BJ)": 1.37, "rev-vdW-DF2": 1.36, "RPBE": 2.04}, {"member": "GeH₄(g) → GeH₃* + H*", "note": "Its own record lists a doubt. ", "r²SCAN+rVV10": 1.65, "HSE06-D3(BJ)": 1.68, "rev-vdW-DF2": 1.59, "RPBE": 1.79}, {"member": "HCl(g) → Cl* + H*", "note": "Its own record lists a doubt. ", "r²SCAN+rVV10": 0.89, "HSE06-D3(BJ)": 0.96, "rev-vdW-DF2": 0.8, "RPBE": 1.06}, {"member": "H₂(g) → H* + H*", "note": "Its own record lists a doubt. ", "r²SCAN+rVV10": 2.12, "HSE06-D3(BJ)": 2.18, "rev-vdW-DF2": 2.09, "RPBE": 2.26}, {"member": "H₂O(g) → OH* + H*", "note": "Its own record lists a doubt. ", "r²SCAN+rVV10": 2.1, "HSE06-D3(BJ)": 2.29, "rev-vdW-DF2": 1.94, "RPBE": 2.14}, {"member": "H₂S(g) → SH* + H*", "note": "Its own record lists a doubt. ", "r²SCAN+rVV10": 1.39, "HSE06-D3(BJ)": 1.5, "rev-vdW-DF2": 1.27, "RPBE": 1.5}, {"member": "H₂Se(g) → SeH* + H*", "note": "Its own record lists a doubt. ", "r²SCAN+rVV10": 1.06, "HSE06-D3(BJ)": 1.12, "rev-vdW-DF2": 0.95, "RPBE": 1.19}, {"member": "In(CH₃)₃(g) → In(CH₃)₂* + CH₃*", "note": "Its value was withheld."}, {"member": "NH₂N(CH₃)₂(g) → NH₂* + N(CH₃)₂*", "note": "No path was found."}, {"member": "NH₃(g) → NH₂* + H*", "note": "Its own record lists a doubt. ", "r²SCAN+rVV10": 2.35, "HSE06-D3(BJ)": 2.44, "rev-vdW-DF2": 2.23, "RPBE": 2.41}, {"member": "PH₂C(CH₃)₃(g) → PHC(CH₃)₃* + H*", "note": "Its own record lists a doubt. ", "r²SCAN+rVV10": 1.94, "HSE06-D3(BJ)": 2.06, "rev-vdW-DF2": 1.85, "RPBE": 2.07}, {"member": "PH₃(g) → PH₂* + H*", "note": "Its own record lists a doubt. ", "r²SCAN+rVV10": 1.93, "HSE06-D3(BJ)": 2.02, "rev-vdW-DF2": 1.84, "RPBE": 2.06}, {"member": "Sb(CH₃)₃(g) → Sb(CH₃)₂* + CH₃*", "note": "Its own record lists a doubt.", "r²SCAN+rVV10": 2.42, "HSE06-D3(BJ)": 2.64, "rev-vdW-DF2": 2.26, "RPBE": 2.57}, {"member": "SbH₃(g) → SbH₂* + H*", "note": "Its own record lists a doubt. ", "r²SCAN+rVV10": 1.37, "HSE06-D3(BJ)": 1.45, "rev-vdW-DF2": 1.25, "RPBE": 1.41}, {"member": "SiH₄(g) → SiH₃* + H*", "note": "Its own record lists a doubt. ", "r²SCAN+rVV10": 1.63, "HSE06-D3(BJ)": 1.64, "rev-vdW-DF2": 1.61, "RPBE": 1.79}, {"member": "Si₂H₆(g) → SiH₃* + SiH₃*", "note": "Its own record lists a doubt. ", "r²SCAN+rVV10": 1.79, "HSE06-D3(BJ)": 1.83, "rev-vdW-DF2": 1.71, "RPBE": 2.03}, {"member": "Te(C₂H₅)₂(g) → TeC₂H₅* + C₂H₅*", "note": "Its own record lists a doubt. ", "r²SCAN+rVV10": 1.85, "HSE06-D3(BJ)": 2.02, "rev-vdW-DF2": 1.88, "RPBE": 2.0}, {"member": "Zn(CH₃)₂(g) → ZnCH₃* + CH₃*", "note": "Its own record lists a doubt. In its lowest product a fragment is also bonded to a further atom of the surface, and other members may have missed such a form.", "r²SCAN+rVV10": 1.22, "HSE06-D3(BJ)": 1.27, "rev-vdW-DF2": 1.23, "RPBE": 1.47}, {"member": "Zn(C₂H₅)₂(g) → ZnC₂H₅* + C₂H₅*", "note": "Only a part of the step has a saddle."}], "agreement": {"margin": 0.03, "all methods but RPBE": {"on_each_member's_sign": {"agree": 22, "disagree": 0}, "on_each_pair's_order": {"agree": 203, "disagree": 15, "too_close_to_tell": 13}}, "all methods": {"on_each_member's_sign": {"agree": 22, "disagree": 0}, "on_each_pair's_order": {"agree": 185, "disagree": 25, "too_close_to_tell": 21}}, "HSE06-D3(BJ) against r²SCAN+rVV10": {"on_each_member's_sign": {"agree": 22, "disagree": 0}, "on_each_pair's_order": {"agree": 212, "disagree": 5, "too_close_to_tell": 14}, "mean_difference": 0.1, "mean_absolute_difference_as_percent_of_the_mean_size": 6.1, "mean_absolute_difference_in_changes_between_members_as_percent_of_their_mean_size": 17.5}, "rev-vdW-DF2 against r²SCAN+rVV10": {"on_each_member's_sign": {"agree": 22, "disagree": 0}, "on_each_pair's_order": {"agree": 210, "disagree": 6, "too_close_to_tell": 15}, "mean_difference": -0.0686, "mean_absolute_difference_as_percent_of_the_mean_size": 5.0, "mean_absolute_difference_in_changes_between_members_as_percent_of_their_mean_size": 15.3}, "RPBE against r²SCAN+rVV10": {"on_each_member's_sign": {"agree": 22, "disagree": 0}, "on_each_pair's_order": {"agree": 192, "disagree": 15, "too_close_to_tell": 24}, "mean_difference": 0.205, "mean_absolute_difference_as_percent_of_the_mean_size": 12.4, "mean_absolute_difference_in_changes_between_members_as_percent_of_their_mean_size": 32.9}}}, {"quantity": "the saddle's energy from the gas, in eV", "methods_and_checks": ["Plane-wave PAW DFT on slabs in the DFT code, with no zero-point terms. A learned potential proposed the structures, r²SCAN+rVV10 converged them, and any other method is a single point on those. This sort of step missed our check against measurements. Against 3 measured activation energies of hydrides' and HCl's sticking on Si(001) and Ge(001), with zero-point terms added and the lowest of our mechanisms for each, r²SCAN+rVV10 was off by 0.33 eV on average (98% of their mean size), and too low in each. On the same structures the error was 0.26 eV (77%) in HSE06-D3(BJ), 0.21 eV (62%) in rev-vdW-DF2, 0.19 eV (57%) in RPBE. An apparent activation energy of sticking is only a rough measure of the saddle's energy from the gas. RPBE has no dispersion term, so can put a state that dispersion binds, as it does a large adsorbed molecule, far too high. The methods' agreement is therefore also counted without it."], "members": [{"member": "Al(CH₃)₃(g) → Al(CH₃)₂* + CH₃*", "r²SCAN+rVV10": 0.75, "HSE06-D3(BJ)": 0.58, "rev-vdW-DF2": 0.88, "RPBE": 1.75}, {"member": "As(CH₃)₃(g) → As(CH₃)₂* + CH₃*", "note": "Only a part of the step has a saddle."}, {"member": "AsH₂C(CH₃)₃(g) → AsHC(CH₃)₃* + H*", "note": "Its own record lists a doubt. ", "r²SCAN+rVV10": 1.19, "HSE06-D3(BJ)": 1.05, "rev-vdW-DF2": 1.12, "RPBE": 1.99}, {"member": "AsH₂C(CH₃)₃(g) → AsH₂* + C(CH₃)₃*", "note": "No path was found."}, {"member": "AsH₃(g) → AsH₂* + H*", "note": "Its own record lists a doubt. ", "r²SCAN+rVV10": 1.4, "HSE06-D3(BJ)": 1.33, "rev-vdW-DF2": 1.3, "RPBE": 1.73}, {"member": "Bi(CH₃)₃(g) → Bi(CH₃)₂* + CH₃*", "r²SCAN+rVV10": 1.48, "HSE06-D3(BJ)": 1.36, "rev-vdW-DF2": 1.43, "RPBE": 2.28}, {"member": "CBr₄(g) → CBr₃* + Br*", "note": "No path was found."}, {"member": "CCl₄(g) → CCl₃* + Cl*", "note": "Its own record lists a doubt. Its saddle is very loose, or another motion's.", "r²SCAN+rVV10": 0.73, "HSE06-D3(BJ)": 0.93, "rev-vdW-DF2": 0.68, "RPBE": 1.48}, {"member": "Ga(CH₃)₃(g) → Ga(CH₃)₂* + CH₃*", "r²SCAN+rVV10": 0.75, "HSE06-D3(BJ)": 0.62, "rev-vdW-DF2": 0.85, "RPBE": 1.8}, {"member": "Ga(C₂H₅)₃(g) → Ga(C₂H₅)₂* + C₂H₅*", "r²SCAN+rVV10": 0.5, "HSE06-D3(BJ)": 0.35, "rev-vdW-DF2": 0.63, "RPBE": 2.04}, {"member": "GeH₄(g) → GeH₃* + H*", "note": "Its own record lists a doubt. ", "r²SCAN+rVV10": 1.4, "HSE06-D3(BJ)": 1.3, "rev-vdW-DF2": 1.37, "RPBE": 1.79}, {"member": "HCl(g) → Cl* + H*", "note": "Its own record lists a doubt. ", "r²SCAN+rVV10": 0.69, "HSE06-D3(BJ)": 0.73, "rev-vdW-DF2": 0.62, "RPBE": 1.06}, {"member": "H₂(g) → H* + H*", "note": "Its own record lists a doubt. ", "r²SCAN+rVV10": 2.09, "HSE06-D3(BJ)": 2.12, "rev-vdW-DF2": 2.06, "RPBE": 2.26}, {"member": "H₂O(g) → OH* + H*", "note": "Its own record lists a doubt. ", "r²SCAN+rVV10": 1.82, "HSE06-D3(BJ)": 2.01, "rev-vdW-DF2": 1.71, "RPBE": 2.16}, {"member": "H₂S(g) → SH* + H*", "note": "Its own record lists a doubt. ", "r²SCAN+rVV10": 1.14, "HSE06-D3(BJ)": 1.16, "rev-vdW-DF2": 1.05, "RPBE": 1.5}, {"member": "H₂Se(g) → SeH* + H*", "note": "Its own record lists a doubt. ", "r²SCAN+rVV10": 0.82, "HSE06-D3(BJ)": 0.79, "rev-vdW-DF2": 0.74, "RPBE": 1.19}, {"member": "In(CH₃)₃(g) → In(CH₃)₂* + CH₃*", "note": "Its value was withheld."}, {"member": "NH₂N(CH₃)₂(g) → NH₂* + N(CH₃)₂*", "note": "No path was found."}, {"member": "NH₃(g) → NH₂* + H*", "note": "Its own record lists a doubt. ", "r²SCAN+rVV10": 2.05, "HSE06-D3(BJ)": 2.14, "rev-vdW-DF2": 1.98, "RPBE": 2.43}, {"member": "PH₂C(CH₃)₃(g) → PHC(CH₃)₃* + H*", "note": "Its own record lists a doubt. ", "r²SCAN+rVV10": 1.45, "HSE06-D3(BJ)": 1.38, "rev-vdW-DF2": 1.39, "RPBE": 2.07}, {"member": "PH₃(g) → PH₂* + H*", "note": "Its own record lists a doubt. ", "r²SCAN+rVV10": 1.66, "HSE06-D3(BJ)": 1.62, "rev-vdW-DF2": 1.59, "RPBE": 2.06}, {"member": "Sb(CH₃)₃(g) → Sb(CH₃)₂* + CH₃*", "note": "Its own record lists a doubt.", "r²SCAN+rVV10": 1.8, "HSE06-D3(BJ)": 1.7, "rev-vdW-DF2": 1.71, "RPBE": 2.57}, {"member": "SbH₃(g) → SbH₂* + H*", "note": "Its own record lists a doubt. ", "r²SCAN+rVV10": 1.05, "HSE06-D3(BJ)": 0.92, "rev-vdW-DF2": 0.97, "RPBE": 1.41}, {"member": "SiH₄(g) → SiH₃* + H*", "note": "Its own record lists a doubt. ", "r²SCAN+rVV10": 1.38, "HSE06-D3(BJ)": 1.26, "rev-vdW-DF2": 1.39, "RPBE": 1.79}, {"member": "Si₂H₆(g) → SiH₃* + SiH₃*", "note": "Its own record lists a doubt. ", "r²SCAN+rVV10": 1.46, "HSE06-D3(BJ)": 1.26, "rev-vdW-DF2": 1.39, "RPBE": 2.03}, {"member": "Te(C₂H₅)₂(g) → TeC₂H₅* + C₂H₅*", "note": "Its own record lists a doubt. ", "r²SCAN+rVV10": 1.16, "HSE06-D3(BJ)": 1.11, "rev-vdW-DF2": 1.24, "RPBE": 2.0}, {"member": "Zn(CH₃)₂(g) → ZnCH₃* + CH₃*", "note": "Its own record lists a doubt. In its lowest product a fragment is also bonded to a further atom of the surface, and other members may have missed such a form.", "r²SCAN+rVV10": 0.72, "HSE06-D3(BJ)": 0.67, "rev-vdW-DF2": 0.84, "RPBE": 1.47}, {"member": "Zn(C₂H₅)₂(g) → ZnC₂H₅* + C₂H₅*", "note": "Only a part of the step has a saddle."}], "agreement": {"margin": 0.03, "all methods but RPBE": {"on_each_member's_sign": {"agree": 22, "disagree": 0}, "on_each_pair's_order": {"agree": 199, "disagree": 16, "too_close_to_tell": 16}}, "all methods": {"on_each_member's_sign": {"agree": 22, "disagree": 0}, "on_each_pair's_order": {"agree": 159, "disagree": 49, "too_close_to_tell": 23}}, "HSE06-D3(BJ) against r²SCAN+rVV10": {"on_each_member's_sign": {"agree": 22, "disagree": 0}, "on_each_pair's_order": {"agree": 205, "disagree": 6, "too_close_to_tell": 20}, "mean_difference": -0.05, "mean_absolute_difference_as_percent_of_the_mean_size": 8.1, "mean_absolute_difference_in_changes_between_members_as_percent_of_their_mean_size": 22.1}, "rev-vdW-DF2 against r²SCAN+rVV10": {"on_each_member's_sign": {"agree": 22, "disagree": 0}, "on_each_pair's_order": {"agree": 207, "disagree": 3, "too_close_to_tell": 21}, "mean_difference": -0.025, "mean_absolute_difference_as_percent_of_the_mean_size": 6.1, "mean_absolute_difference_in_changes_between_members_as_percent_of_their_mean_size": 15.8}, "RPBE against r²SCAN+rVV10": {"on_each_member's_sign": {"agree": 22, "disagree": 0}, "on_each_pair's_order": {"agree": 168, "disagree": 35, "too_close_to_tell": 28}, "mean_difference": 0.608, "mean_absolute_difference_as_percent_of_the_mean_size": 48.6, "mean_absolute_difference_in_changes_between_members_as_percent_of_their_mean_size": 64.3}}}, {"quantity": "the adsorption energy, in eV", "methods_and_checks": ["Plane-wave PAW DFT on slabs in the DFT code, with no zero-point terms. A learned potential proposed the structures, r²SCAN+rVV10 converged them, and any other method is a single point on those. This sort of step missed our check against measurements. Against 3 measured activation energies of hydrides' and HCl's sticking on Si(001) and Ge(001), with zero-point terms added and the lowest of our mechanisms for each, r²SCAN+rVV10 was off by 0.33 eV on average (98% of their mean size), and too low in each. On the same structures the error was 0.26 eV (77%) in HSE06-D3(BJ), 0.21 eV (62%) in rev-vdW-DF2, 0.19 eV (57%) in RPBE. An apparent activation energy of sticking is only a rough measure of the saddle's energy from the gas. RPBE has no dispersion term, so can put a state that dispersion binds, as it does a large adsorbed molecule, far too high. The methods' agreement is therefore also counted without it."], "members": [{"member": "Al(CH₃)₃(g) → Al(CH₃)₂* + CH₃*", "r²SCAN+rVV10": -0.64, "HSE06-D3(BJ)": -0.83, "rev-vdW-DF2": -0.57, "RPBE": 0.12}, {"member": "As(CH₃)₃(g) → As(CH₃)₂* + CH₃*", "note": "Its own record lists a doubt.", "r²SCAN+rVV10": -0.56, "HSE06-D3(BJ)": -0.8, "rev-vdW-DF2": -0.5, "RPBE": 0.27}, {"member": "AsH₂C(CH₃)₃(g) → AsHC(CH₃)₃* + H*", "note": "Its own record lists a doubt. ", "r²SCAN+rVV10": -0.49, "HSE06-D3(BJ)": -0.72, "rev-vdW-DF2": -0.46, "RPBE": 0.25}, {"member": "AsH₂C(CH₃)₃(g) → AsH₂* + C(CH₃)₃*", "r²SCAN+rVV10": -0.49, "HSE06-D3(BJ)": -0.71, "rev-vdW-DF2": -0.45, "RPBE": 0.25, "ωB97M-V": -0.59}, {"member": "AsH₃(g) → AsH₂* + H*", "note": "Its own record lists a doubt. ", "r²SCAN+rVV10": -0.27, "HSE06-D3(BJ)": -0.43, "rev-vdW-DF2": -0.24, "RPBE": 0.14}, {"member": "Bi(CH₃)₃(g) → Bi(CH₃)₂* + CH₃*", "r²SCAN+rVV10": -0.59, "HSE06-D3(BJ)": -0.92, "rev-vdW-DF2": -0.52, "RPBE": 0.3}, {"member": "CCl₄(g) → CCl₃* + Cl*", "note": "Its own record lists a doubt. ", "r²SCAN+rVV10": -0.42, "HSE06-D3(BJ)": -0.55, "rev-vdW-DF2": -0.38, "RPBE": 0.23}, {"member": "Ga(CH₃)₃(g) → Ga(CH₃)₂* + CH₃*", "r²SCAN+rVV10": -0.58, "HSE06-D3(BJ)": -0.74, "rev-vdW-DF2": -0.5, "RPBE": 0.21}, {"member": "Ga(C₂H₅)₃(g) → Ga(C₂H₅)₂* + C₂H₅*", "r²SCAN+rVV10": -0.82, "HSE06-D3(BJ)": -1.02, "rev-vdW-DF2": -0.72, "RPBE": 0.4}, {"member": "GeH₄(g) → GeH₃* + H*", "note": "Its own record lists a doubt. ", "r²SCAN+rVV10": -0.25, "HSE06-D3(BJ)": -0.38, "rev-vdW-DF2": -0.22, "RPBE": 0.18}, {"member": "HCl(g) → Cl* + H*", "note": "Its own record lists a doubt. ", "r²SCAN+rVV10": -0.2, "HSE06-D3(BJ)": -0.24, "rev-vdW-DF2": -0.18, "RPBE": 0.05}, {"member": "H₂(g) → H* + H*", "note": "Its own record lists a doubt. ", "r²SCAN+rVV10": -0.03, "HSE06-D3(BJ)": -0.06, "rev-vdW-DF2": -0.03, "RPBE": 0.03}, {"member": "H₂O(g) → OH* + H*", "note": "Its own record lists a doubt. ", "r²SCAN+rVV10": -0.28, "HSE06-D3(BJ)": -0.28, "rev-vdW-DF2": -0.23, "RPBE": 0.02}, {"member": "H₂S(g) → SH* + H*", "note": "Its own record lists a doubt. ", "r²SCAN+rVV10": -0.25, "HSE06-D3(BJ)": -0.34, "rev-vdW-DF2": -0.23, "RPBE": 0.09}, {"member": "H₂Se(g) → SeH* + H*", "note": "Its own record lists a doubt. ", "r²SCAN+rVV10": -0.24, "HSE06-D3(BJ)": -0.33, "rev-vdW-DF2": -0.21, "RPBE": 0.09}, {"member": "In(CH₃)₃(g) → In(CH₃)₂* + CH₃*", "note": "In its lowest product a fragment is also bonded to a further atom of the surface, and other members may have missed such a form.", "r²SCAN+rVV10": -0.61, "HSE06-D3(BJ)": -0.78, "rev-vdW-DF2": -0.52, "RPBE": 0.2}, {"member": "NH₂N(CH₃)₂(g) → NH₂* + N(CH₃)₂*", "note": "Its own record lists a doubt.", "r²SCAN+rVV10": -0.52, "HSE06-D3(BJ)": -0.6, "rev-vdW-DF2": -0.45, "RPBE": 0.23}, {"member": "NH₃(g) → NH₂* + H*", "note": "Its own record lists a doubt. ", "r²SCAN+rVV10": -0.3, "HSE06-D3(BJ)": -0.3, "rev-vdW-DF2": -0.25, "RPBE": 0.02}, {"member": "PH₂C(CH₃)₃(g) → PHC(CH₃)₃* + H*", "note": "Its own record lists a doubt. ", "r²SCAN+rVV10": -0.49, "HSE06-D3(BJ)": -0.68, "rev-vdW-DF2": -0.46, "RPBE": 0.24}, {"member": "PH₃(g) → PH₂* + H*", "note": "Its own record lists a doubt. ", "r²SCAN+rVV10": -0.27, "HSE06-D3(BJ)": -0.4, "rev-vdW-DF2": -0.25, "RPBE": 0.13}, {"member": "Sb(CH₃)₃(g) → Sb(CH₃)₂* + CH₃*", "note": "Its own record lists a doubt.", "r²SCAN+rVV10": -0.62, "HSE06-D3(BJ)": -0.94, "rev-vdW-DF2": -0.54, "RPBE": 0.3}, {"member": "SbH₃(g) → SbH₂* + H*", "note": "Its own record lists a doubt. ", "r²SCAN+rVV10": -0.32, "HSE06-D3(BJ)": -0.53, "rev-vdW-DF2": -0.29, "RPBE": 0.15}, {"member": "SiH₄(g) → SiH₃* + H*", "note": "Its own record lists a doubt. ", "r²SCAN+rVV10": -0.25, "HSE06-D3(BJ)": -0.38, "rev-vdW-DF2": -0.22, "RPBE": 0.19}, {"member": "Si₂H₆(g) → SiH₃* + SiH₃*", "note": "Its own record lists a doubt. ", "r²SCAN+rVV10": -0.34, "HSE06-D3(BJ)": -0.57, "rev-vdW-DF2": -0.32, "RPBE": 0.34}, {"member": "Te(C₂H₅)₂(g) → TeC₂H₅* + C₂H₅*", "note": "Its own record lists a doubt. ", "r²SCAN+rVV10": -0.69, "HSE06-D3(BJ)": -0.91, "rev-vdW-DF2": -0.64, "RPBE": 0.15}, {"member": "Zn(CH₃)₂(g) → ZnCH₃* + CH₃*", "note": "Its own record lists a doubt. In its lowest product a fragment is also bonded to a further atom of the surface, and other members may have missed such a form.", "r²SCAN+rVV10": -0.51, "HSE06-D3(BJ)": -0.6, "rev-vdW-DF2": -0.39, "RPBE": 0.33}, {"member": "Zn(C₂H₅)₂(g) → ZnC₂H₅* + C₂H₅*", "note": "Its own record lists a doubt. In its lowest product a fragment is also bonded to a further atom of the surface, and other members may have missed such a form. ", "r²SCAN+rVV10": -0.62, "HSE06-D3(BJ)": -0.77, "rev-vdW-DF2": -0.51, "RPBE": 0.43}], "agreement": {"margin": 0.03, "all methods but RPBE": {"on_each_member's_sign": {"agree": 26, "disagree": 0, "too_close_to_tell": 1}, "on_each_pair's_order": {"agree": 283, "disagree": 5, "too_close_to_tell": 63}}, "all methods": {"on_each_member's_sign": {"agree": 0, "disagree": 24, "too_close_to_tell": 3}, "on_each_pair's_order": {"agree": 37, "disagree": 240, "too_close_to_tell": 74}}, "HSE06-D3(BJ) against r²SCAN+rVV10": {"on_each_member's_sign": {"agree": 26, "disagree": 0, "too_close_to_tell": 1}, "on_each_pair's_order": {"agree": 285, "disagree": 5, "too_close_to_tell": 61}, "mean_difference": -0.154, "mean_absolute_difference_as_percent_of_the_mean_size": 35.7, "mean_absolute_difference_in_changes_between_members_as_percent_of_their_mean_size": 45.6}, "rev-vdW-DF2 against r²SCAN+rVV10": {"on_each_member's_sign": {"agree": 26, "disagree": 0, "too_close_to_tell": 1}, "on_each_pair's_order": {"agree": 294, "disagree": 0, "too_close_to_tell": 57}, "mean_difference": 0.0507, "mean_absolute_difference_as_percent_of_the_mean_size": 11.8, "mean_absolute_difference_in_changes_between_members_as_percent_of_their_mean_size": 16.2}, "RPBE against r²SCAN+rVV10": {"on_each_member's_sign": {"agree": 0, "disagree": 24, "too_close_to_tell": 3}, "on_each_pair's_order": {"agree": 51, "disagree": 213, "too_close_to_tell": 87}, "mean_difference": 0.629, "mean_absolute_difference_as_percent_of_the_mean_size": 145.8, "mean_absolute_difference_in_changes_between_members_as_percent_of_their_mean_size": 146.5}}}, {"quantity": "the reaction energy, in eV", "methods_and_checks": ["Plane-wave PAW DFT on slabs in the DFT code, with no zero-point terms. A learned potential proposed the structures, r²SCAN+rVV10 converged them, and any other method is a single point on those. This sort of step missed our check against measurements. Against 3 measured activation energies of hydrides' and HCl's sticking on Si(001) and Ge(001), with zero-point terms added and the lowest of our mechanisms for each, r²SCAN+rVV10 was off by 0.33 eV on average (98% of their mean size), and too low in each. On the same structures the error was 0.26 eV (77%) in HSE06-D3(BJ), 0.21 eV (62%) in rev-vdW-DF2, 0.19 eV (57%) in RPBE. An apparent activation energy of sticking is only a rough measure of the saddle's energy from the gas. RPBE has no dispersion term, so can put a state that dispersion binds, as it does a large adsorbed molecule, far too high. The methods' agreement is therefore also counted without it."], "members": [{"member": "Al(CH₃)₃(g) → Al(CH₃)₂* + CH₃*", "r²SCAN+rVV10": -1.13, "HSE06-D3(BJ)": -1.41, "rev-vdW-DF2": -0.84, "RPBE": 0.08}, {"member": "As(CH₃)₃(g) → As(CH₃)₂* + CH₃*", "note": "Its own record lists a doubt.", "r²SCAN+rVV10": -0.65, "HSE06-D3(BJ)": -0.98, "rev-vdW-DF2": -0.49, "RPBE": 0.5}, {"member": "AsH₂C(CH₃)₃(g) → AsHC(CH₃)₃* + H*", "note": "Its own record lists a doubt. ", "r²SCAN+rVV10": -0.7, "HSE06-D3(BJ)": -0.96, "rev-vdW-DF2": -0.54, "RPBE": 0.25}, {"member": "AsH₂C(CH₃)₃(g) → AsH₂* + C(CH₃)₃*", "r²SCAN+rVV10": -0.41, "HSE06-D3(BJ)": -0.76, "rev-vdW-DF2": -0.3, "RPBE": 0.77, "ωB97M-V": -0.53}, {"member": "AsH₃(g) → AsH₂* + H*", "note": "Its own record lists a doubt. ", "r²SCAN+rVV10": -0.47, "HSE06-D3(BJ)": -0.68, "rev-vdW-DF2": -0.35, "RPBE": 0.17}, {"member": "Bi(CH₃)₃(g) → Bi(CH₃)₂* + CH₃*", "r²SCAN+rVV10": -1.1, "HSE06-D3(BJ)": -1.5, "rev-vdW-DF2": -0.91, "RPBE": 0.04}, {"member": "CBr₄(g) → CBr₃* + Br*", "r²SCAN+rVV10": -1.15, "HSE06-D3(BJ)": -1.51, "rev-vdW-DF2": -1.05, "RPBE": 0.16}, {"member": "CCl₄(g) → CCl₃* + Cl*", "note": "Its own record lists a doubt. ", "r²SCAN+rVV10": -0.9, "HSE06-D3(BJ)": -1.11, "rev-vdW-DF2": -0.81, "RPBE": 0.24}, {"member": "Ga(CH₃)₃(g) → Ga(CH₃)₂* + CH₃*", "r²SCAN+rVV10": -1.14, "HSE06-D3(BJ)": -1.38, "rev-vdW-DF2": -0.85, "RPBE": 0.13}, {"member": "Ga(C₂H₅)₃(g) → Ga(C₂H₅)₂* + C₂H₅*", "r²SCAN+rVV10": -1.56, "HSE06-D3(BJ)": -1.85, "rev-vdW-DF2": -1.24, "RPBE": 0.13}, {"member": "GeH₄(g) → GeH₃* + H*", "note": "Its own record lists a doubt. ", "r²SCAN+rVV10": -0.44, "HSE06-D3(BJ)": -0.66, "rev-vdW-DF2": -0.28, "RPBE": 0.24}, {"member": "HCl(g) → Cl* + H*", "note": "Its own record lists a doubt. ", "r²SCAN+rVV10": -0.27, "HSE06-D3(BJ)": -0.31, "rev-vdW-DF2": -0.18, "RPBE": 0.24}, {"member": "H₂(g) → H* + H*", "note": "Its own record lists a doubt. ", "r²SCAN+rVV10": -0.09, "HSE06-D3(BJ)": -0.16, "rev-vdW-DF2": 0.09, "RPBE": 0.25}, {"member": "H₂O(g) → OH* + H*", "note": "Its own record lists a doubt. ", "r²SCAN+rVV10": 0.16, "HSE06-D3(BJ)": 0.24, "rev-vdW-DF2": 0.28, "RPBE": 0.63}, {"member": "H₂S(g) → SH* + H*", "note": "Its own record lists a doubt. ", "r²SCAN+rVV10": -0.24, "HSE06-D3(BJ)": -0.35, "rev-vdW-DF2": -0.14, "RPBE": 0.31}, {"member": "H₂Se(g) → SeH* + H*", "note": "Its own record lists a doubt. ", "r²SCAN+rVV10": -0.49, "HSE06-D3(BJ)": -0.64, "rev-vdW-DF2": -0.38, "RPBE": 0.1}, {"member": "In(CH₃)₃(g) → In(CH₃)₂* + CH₃*", "note": "In its lowest product a fragment is also bonded to a further atom of the surface, and other members may have missed such a form.", "r²SCAN+rVV10": -1.61, "HSE06-D3(BJ)": -1.88, "rev-vdW-DF2": -1.28, "RPBE": -0.19}, {"member": "NH₂N(CH₃)₂(g) → NH₂* + N(CH₃)₂*", "note": "Its own record lists a doubt.", "r²SCAN+rVV10": -0.85, "HSE06-D3(BJ)": -0.87, "rev-vdW-DF2": -0.64, "RPBE": 0.23}, {"member": "NH₃(g) → NH₂* + H*", "note": "Its own record lists a doubt. ", "r²SCAN+rVV10": 0.4, "HSE06-D3(BJ)": 0.4, "rev-vdW-DF2": 0.54, "RPBE": 1.03}, {"member": "PH₂C(CH₃)₃(g) → PHC(CH₃)₃* + H*", "note": "Its own record lists a doubt. ", "r²SCAN+rVV10": -0.49, "HSE06-D3(BJ)": -0.74, "rev-vdW-DF2": -0.33, "RPBE": 0.56}, {"member": "PH₃(g) → PH₂* + H*", "note": "Its own record lists a doubt. ", "r²SCAN+rVV10": -0.25, "HSE06-D3(BJ)": -0.43, "rev-vdW-DF2": -0.13, "RPBE": 0.38}, {"member": "Sb(CH₃)₃(g) → Sb(CH₃)₂* + CH₃*", "note": "Its own record lists a doubt.", "r²SCAN+rVV10": -0.82, "HSE06-D3(BJ)": -1.19, "rev-vdW-DF2": -0.66, "RPBE": 0.28}, {"member": "SbH₃(g) → SbH₂* + H*", "note": "Its own record lists a doubt. ", "r²SCAN+rVV10": -0.74, "HSE06-D3(BJ)": -1.01, "rev-vdW-DF2": -0.59, "RPBE": -0.04}, {"member": "SiH₄(g) → SiH₃* + H*", "note": "Its own record lists a doubt. ", "r²SCAN+rVV10": -0.34, "HSE06-D3(BJ)": -0.55, "rev-vdW-DF2": -0.17, "RPBE": 0.32}, {"member": "Si₂H₆(g) → SiH₃* + SiH₃*", "note": "Its own record lists a doubt. ", "r²SCAN+rVV10": -0.47, "HSE06-D3(BJ)": -0.81, "rev-vdW-DF2": -0.33, "RPBE": 0.46}, {"member": "Te(C₂H₅)₂(g) → TeC₂H₅* + C₂H₅*", "note": "Its own record lists a doubt. ", "r²SCAN+rVV10": -1.12, "HSE06-D3(BJ)": -1.47, "rev-vdW-DF2": -0.95, "RPBE": 0.2}, {"member": "Zn(CH₃)₂(g) → ZnCH₃* + CH₃*", "note": "Its own record lists a doubt. In its lowest product a fragment is also bonded to a further atom of the surface, and other members may have missed such a form.", "r²SCAN+rVV10": -1.3, "HSE06-D3(BJ)": -1.53, "rev-vdW-DF2": -0.96, "RPBE": -0.23}, {"member": "Zn(C₂H₅)₂(g) → ZnC₂H₅* + C₂H₅*", "note": "Its own record lists a doubt. In its lowest product a fragment is also bonded to a further atom of the surface, and other members may have missed such a form. ", "r²SCAN+rVV10": -1.77, "HSE06-D3(BJ)": -2.04, "rev-vdW-DF2": -1.4, "RPBE": -0.29}], "agreement": {"margin": 0.03, "all methods but RPBE": {"on_each_member's_sign": {"agree": 27, "disagree": 1}, "on_each_pair's_order": {"agree": 337, "disagree": 12, "too_close_to_tell": 29}}, "all methods": {"on_each_member's_sign": {"agree": 6, "disagree": 22}, "on_each_pair's_order": {"agree": 259, "disagree": 78, "too_close_to_tell": 41}}, "HSE06-D3(BJ) against r²SCAN+rVV10": {"on_each_member's_sign": {"agree": 28, "disagree": 0}, "on_each_pair's_order": {"agree": 342, "disagree": 7, "too_close_to_tell": 29}, "mean_difference": -0.221, "mean_absolute_difference_as_percent_of_the_mean_size": 30.2, "mean_absolute_difference_in_changes_between_members_as_percent_of_their_mean_size": 22.8}, "rev-vdW-DF2 against r²SCAN+rVV10": {"on_each_member's_sign": {"agree": 27, "disagree": 1}, "on_each_pair's_order": {"agree": 349, "disagree": 2, "too_close_to_tell": 27}, "mean_difference": 0.18, "mean_absolute_difference_as_percent_of_the_mean_size": 24.0, "mean_absolute_difference_in_changes_between_members_as_percent_of_their_mean_size": 14.8}, "RPBE against r²SCAN+rVV10": {"on_each_member's_sign": {"agree": 6, "disagree": 22}, "on_each_pair's_order": {"agree": 273, "disagree": 57, "too_close_to_tell": 48}, "mean_difference": 0.96, "mean_absolute_difference_as_percent_of_the_mean_size": 127.7, "mean_absolute_difference_in_changes_between_members_as_percent_of_their_mean_size": 67.0}}}]}